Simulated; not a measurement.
{"formula": "CuAsS2", "space_group": "Pna2_1", "property": "refractive index and optical absorption", "method": {"name": "r²SCAN by independent particles, moved to HSE06's gap, without excitons, local fields, phonons or spin–orbit coupling", "program": "dft", "known_error": "In our tests on 54 crystals with direct gaps over 1.2 eV, it missed the refractive index measured below the gap by 3% on average, while Abbe numbers were about a quarter too high, and absorption near the edge was often only half the measured."}, "notes": ["The onsets share the error of HSE06's gap. In our tests on 80 compounds of Cu or Ag, HSE06 missed the measured gap by 0.35 eV on average, and was usually too narrow.", "The remaining notes are on the crystal's structure and ground state.", "r²SCAN puts Cu's and Ag's filled d levels too high, so such a compound's gap is typically 0.6 to 1.1 eV too narrow, and can close."], "caution": "Some of these results are doubtful; see the notes after them.", "structure": {"cell": {"a": 7.099, "b": 7.97, "c": 5.985}, "sites": [["Cu", "4a", 0.0396, 0.1261, 0], ["As", "4a", 0.1502, 0.6246, 0.0094], ["S", "4a", 0.0237, 0.1437, 0.3764], ["S", "4a", 0.1707, 0.6883, 0.3633]], "relaxed_in": "r²SCAN", "starting_structure": "a calculated one from the Alexandria database"}, "values": {"refractive_index_at_long_wavelengths": 3.15, "electronic_permittivity": 9.92, "refractive_index_at_589_nm": 3.55, "refractive_index_at_589_nm_by_polarisation": {"along a": 3.89, "along b": 3.31, "along c": 3.48}, "birefringence_at_long_wavelengths": 0.576, "birefringence_at_589_nm": 0.578, "abbe_number": null, "onset_of_direct_absorption_at_1_per_μm_eV": 1.15, "onset_above_band_gap_eV": 0.03, "onset_of_direct_absorption_at_10_per_μm_eV": 1.82, "direct_absorption_at_589_nm_per_μm": 17, "efficiency_of_an_ideal_solar_cell_0.5_μm_thick_by_direct_absorption_percent": 31.8}, "ground_state": {"method": "r²SCAN", "program": "dft", "energy_above_hull_meV_per_atom": 101, "magnetic_order": "none"}, "notes_on_the_results": {"notes": ["Every transition is moved up by 0.64 eV, which makes the least direct gap 1.12 eV, as in HSE06. That is also its band gap.", "The transition across r²SCAN's least direct gap, at Γ, is weak: its Kane energy 2|p|²/m is 0.36 eV, as a mean over polarisations (0.00 along a, 0.00 along b and 1.1 along c). The first transition at that point whose mean Kane energy is 1 eV or more lies 2.34 eV higher.", "Some polarisation reaches 1 per μm at 1.12 eV, and at 1.37 eV all of them do, a spread of 0.24 eV. By axis, it is first reached at 1.30 eV along a, 1.37 eV along b and 1.12 eV along c.", "Up to 8 eV, the mean ε₂, smoothed by 0.1 eV, has peaks of 9.3 at 2.8 eV, 9.6 at 3.8 eV and 8.3 at 5.0 eV.", "Light of 589 nm lies above the direct gap, so the index there is the real part of a complex one, which we haven't tested and which can change fast with the wavelength. The mean index doesn't rise from 656 nm to 486, where it is 3.61 and 3.56, so it has no Abbe number.", "Sunlight (AM1.5G) offers 43.9 mA/cm² above the band gap of 1.12 eV, of which a film 500 nm thick on a mirror, with no reflection at its front, absorbs 41.9. With only the radiative loss of a perfect absorber with that gap, a film's efficiency would be 31.8%. That is as uncertain as the absorption near the edge.", "The shift exceeds the gap that it corrects, so the strength of the absorption near the edge is uncertain.", "The remaining notes are on the crystal's structure and ground state.", "Another structure of this formula, one built by analogy with a form of CuSbS₂, in space group Pnma, lies 45 meV per atom below the crystal."]}, "run_times": {"this_property": ["HSE06 single point with band energies (16 atoms, 54 k-points, bands at 3 k-points): 45 s on 16 vCPUs (Intel Xeon).", "r²SCAN single point with independent-particle optics (16 atoms, 120 k-points, 60-point k-mesh for the optics, 157 bands, k·p interpolation between the k-points): 2.4 min on 4 vCPUs (Intel Xeon).", "r²SCAN single point with independent-particle optics (16 atoms, 120 k-points, 1 k-point for the optics, 20 empty bands): 87 s on 4 vCPUs (Intel Xeon).", "Together these used 27 vCPU-minutes."]}}